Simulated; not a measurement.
{"material": "amorphous SiO₂/largely crystalline HfO₂ with an oxide layer of 75% Sr and 25% Nd", "family": "dipole layers between amorphous silica and largely crystalline hafnia", "design": {"dopant": "Nd", "codopant": "Sr", "share": 75}, "added_cations_1e14_per_cm2": {"Nd": 1.81, "Sr": 5.44}, "method": "Learned potentials made this structure. NEP89 quenched the two films, and PET-MAD relaxed them, and then, with every mass set to 25 u, melted the middle of the stack at 5000 K, held it at 3200 K for 4.5 ps, cooled it to 1400 K in 9 ps and then to 100 K, and relaxed it. r²SCAN in our DFT code at 500 eV (PAW, Γ point, dipole correction) then relaxed it for up to 12 steps, towards 0.12 eV/Å. Atoms tagged 0 stayed where the potentials put them, and those tagged 2 moved as one body. The undoped stacks' and crystalline oxides' values were calculated beforehand in our DFT code, with the same PAW files. A threshold shift is the vacuum step of a blank, which is the same stack with a layer of HfO₂, less this stack's. The learned potential is poor for open 4f shells, so it melted La in place of Nd, and only the DFT relaxation tells the two apart. There Nd is trivalent, with its 4f electrons held in the core, so their levels are left out of the gap.", "check_against_measurements": "This method missed its check: for six elements, differences between mean shifts were 0.32 V off, where 0.25 was allowed and predicting no change gives 0.44. That supports a large change's direction, and not its size. The other quantities are unchecked. No measured shift was compared for Nd. Measured with Sr alone, in other stacks: the most negative of five caps of unknown dose (Kirsch et al., Applied Physics Letters, 2008), whose shifts were 0.25 to 0.6 V in size (Sivasubramani et al., VLSI Symposium 2007).", "limits": "There is no silicon channel, gate metal or fixed charge, and the layer was put at the interface by hand. The potentials have no explicit long-range electrostatics. PET-MAD's energies favour large dipoles more than r²SCAN's do, so it probably exaggerates differences between layers. The slab's free faces can set its gap. The melt's height is fixed by an assumed volume for each oxide, which the added thickness mostly repeats.", "note": "This is one small glass. Its step scatters from glass to glass by 0.6 to 1.2 V, depending on the layer, so only the mean of many is a prediction. A state's shares are as our DFT code divides it among the atoms, and another division would give other shares.", "caution": "Some of these results are doubtful; see the notes after them.", "zero_of_the_shifts": "The blank only adds HfO₂ to HfO₂, which should shift nothing, yet its vacuum step lies 0.26 ± 0.05 V from that of the stack with no layer, for an unknown cause. So the zero of these shifts is unsure by about that much, and those from the blank were mostly more negative than the measured ones.", "threshold_shift_of_all_cells_V": {"mean": -0.955, "standard_error": 0.083, "cells": 128, "mean_from_the_stack_with_no_layer": -0.69}, "r2SCAN": {"vacuum_step_hafnia_less_silica_eV": -1.268, "slab_gap_eV": 3.873, "highest_filled_state_shares": {"Si": 0.03, "O": 0.96, "Hf": 0.0, "Sr": 0.01, "Nd": 0.0}, "lowest_empty_state_shares": {"Si": 0.01, "O": 0.44, "Hf": 0.53, "Sr": 0.03, "Nd": 0.01}, "threshold_shift_V": -0.205, "largest_force_left_eV_per_angstrom": 0.47, "dopants": {"Nd": {"effective_coordination_number": 5.35, "oxygen_bond_angstrom": 2.405, "share_of_its_oxygens_on_Si": 0.5, "share_of_its_oxygens_on_Hf": 0.58}, "Sr": {"effective_coordination_number": 5.01, "oxygen_bond_angstrom": 2.499, "share_of_its_oxygens_on_Si": 0.39, "share_of_its_oxygens_on_Hf": 0.68}}, "Si_O_Si_bridges": 42, "oxygens_on_one_Si": 12, "O_O_bonds": 0}, "structure_from_the_learned_potentials": {"cell_angstrom": [10.5, 10.5, 29.0], "elements": "Si Si O O O O O Si O O Si O O O Si O O O Si O O Si Si O O O O Si O O O O Si O Si O Si O Si O O O O O Si O Si Si Si O O Si Si O O O O O O Si O O O O O Si O Si Si O Si O O O O Hf O Hf Hf Hf O O O O O O Hf Hf Hf O O O Hf Hf Hf O O O O O Hf O O O O Hf Hf O O Hf O Hf O O O Hf Hf O O O Hf Hf O O Hf O Hf Hf O Hf O Hf O O O O O O O O O O O O O O Sr Nd O Nd O O Sr O Sr Sr O Sr O Sr O", "tags": "00011101010000001100100100011011000111101101111110000000010110110001011022212212211211211212211211212222111122221212121212111122212211111111222211111111111111111", "positions_angstrom": [[7.484, 8.54, 6.181], [7.099, 0.85, 6.169], [1.597, 6.34, 5.838], [3.919, 1.051, 10.252], [5.053, 4.186, 11.901], [8.191, 7.352, 14.172], [4.735, 9.194, 8.847], [8.047, 5.938, 13.428], [6.748, 2.186, 5.303], [8.494, 1.523, 10.788], [2.865, 2.581, 6.306], [6.34, 3.605, 7.413], [8.898, 7.745, 6.227], [1.711, 3.65, 5.869], [1.023, 4.974, 6.48], [5.766, 0.5, 7.069], [2.431, 4.429, 12.707], [9.623, 5.068, 9.809], [5.43, 6.338, 5.944], [4.28, 2.982, 5.666], [2.634, 0.859, 14.282], [6.027, 9.98, 8.319], [9.657, 0.68, 7.999], [7.74, 3.944, 11.408], [5.428, 6.012, 7.559], [2.886, 7.628, 7.795], [1.308, 4.886, 8.082], [3.508, 4.537, 11.508], [1.164, 6.444, 10.385], [9.919, 5.189, 6.288], [6.488, 0.239, 9.65], [10.32, 3.236, 11.339], [6.574, 5.019, 8.196], [10.076, 2.051, 8.794], [5.82, 3.424, 5.872], [0.514, 0.859, 11.341], [5.581, 1.301, 10.463], [4.744, 2.268, 15.336], [2.435, 7.189, 11.061], [6.456, 7.503, 5.515], [5.4, 2.704, 9.603], [9.388, 5.585, 12.456], [7.07, 8.876, 7.729], [2.059, 7.503, 12.583], [6.408, 4.859, 11.323], [6.31, 5.232, 9.769], [9.271, 4.473, 11.269], [4.04, 0.794, 15.127], [7.89, 0.975, 12.2], [3.097, 2.569, 7.905], [2.08, 8.963, 5.709], [1.762, 10.338, 6.54], [2.645, 7.499, 6.191], [8.332, 1.097, 7.189], [2.472, 10.2, 7.983], [7.482, 9.965, 5.369], [10.321, 6.966, 8.239], [2.628, 8.57, 10.224], [4.007, 6.961, 5.501], [0.429, 5.763, 9.136], [0.95, 5.48, 15.28], [2.395, 1.121, 5.785], [9.551, 10.05, 9.102], [2.993, 3.598, 10.288], [0.201, 0.15, 6.869], [9.241, 6.435, 7.118], [7.943, 5.784, 7.809], [10.04, 1.793, 10.44], [3.154, 8.936, 8.717], [8.09, 9.866, 12.235], [3.758, 2.484, 9.387], [5.884, 4.93, 5.217], [5.556, 4.252, 21.767], [5.558, 7.752, 21.76], [8.083, 0.758, 21.961], [0.431, 7.773, 19.446], [8.08, 7.757, 21.958], [4.299, 0.752, 23.344], [3.052, 1.199, 18.502], [9.549, 4.254, 23.356], [2.829, 7.749, 21.951], [9.276, 6.671, 19.39], [4.555, 2.408, 19.185], [0.309, 0.765, 21.763], [0.781, 4.695, 18.064], [1.516, 6.045, 20.172], [4.301, 4.25, 23.35], [6.106, 0.861, 19.471], [3.882, 8.19, 19.801], [5.589, 2.504, 23.724], [6.783, 6.144, 12.302], [0.305, 4.252, 21.773], [9.549, 7.755, 23.345], [2.371, 6.076, 14.074], [2.412, 4.397, 19.313], [3.15, 2.498, 23.779], [6.938, 9.578, 20.145], [6.979, 2.646, 20.12], [0.341, 9.507, 23.707], [3.935, 5.23, 14.927], [1.718, 9.503, 22.24], [0.307, 7.751, 21.762], [2.833, 0.755, 21.954], [3.15, 9.5, 23.765], [2.517, 7.819, 18.438], [0.029, 0.456, 19.687], [5.696, 4.278, 19.504], [3.657, 6.12, 11.034], [8.4, 6.01, 23.778], [9.553, 0.756, 23.348], [5.56, 0.762, 21.765], [1.713, 2.502, 22.253], [1.587, 9.493, 20.182], [5.589, 9.503, 23.712], [4.252, 10.16, 19.324], [6.965, 6.005, 22.249], [0.256, 2.779, 17.292], [8.081, 4.255, 21.97], [2.522, 7.613, 15.448], [3.151, 6.005, 23.776], [7.525, 7.746, 19.318], [6.968, 9.507, 22.248], [1.872, 2.453, 19.986], [8.547, 1.705, 13.467], [1.822, 6.487, 16.938], [5.426, 7.696, 18.858], [4.298, 7.75, 23.339], [1.713, 5.999, 22.252], [8.402, 9.506, 23.776], [4.209, 3.939, 16.395], [0.34, 6.007, 23.724], [6.965, 2.506, 22.255], [4.096, 5.311, 19.905], [1.141, 0.621, 18.005], [9.519, 9.309, 19.416], [9.077, 3.827, 16.962], [6.968, 5.806, 20.075], [5.11, 10.162, 14.647], [0.208, 7.606, 17.345], [9.71, 2.063, 18.896], [8.401, 2.505, 23.783], [5.589, 6.004, 23.716], [0.341, 2.502, 23.727], [2.83, 4.251, 21.967], [5.859, 4.222, 17.457], [7.84, 4.804, 14.533], [9.196, 4.304, 19.741], [8.902, 6.095, 16.397], [3.556, 0.289, 16.671], [0.842, 2.167, 13.43], [7.576, 7.703, 17.379], [6.585, 0.675, 17.651], [10.087, 9.063, 11.015], [2.582, 2.856, 17.332], [7.504, 2.513, 15.587], [1.337, 9.824, 15.958], [0.16, 1.799, 15.561], [5.552, 9.13, 16.86], [6.216, 1.262, 11.955], [6.326, 8.722, 13.114], [3.251, 5.279, 17.592]]}, "structure_after_r2SCAN": {"cell_angstrom": [10.5, 10.5, 29.0], "elements": "Si Si O O O O O Si O O Si O O O Si O O O Si O O Si Si O O O O Si O O O O Si O Si O Si O Si O O O O O Si O Si Si Si O O Si Si O O O O O O Si O O O O O Si O Si Si O Si O O O O Hf O Hf Hf Hf O O O O O O Hf Hf Hf O O O Hf Hf Hf O O O O O Hf O O O O Hf Hf O O Hf O Hf O O O Hf Hf O O O Hf Hf O O Hf O Hf Hf O Hf O Hf O O O O O O O O O O O O O O Sr Nd O Nd O O Sr O Sr Sr O Sr O Sr O", "tags": "00011101010000001100100100011011000111101101111110000000010110110001011022212212211211211212211211212222111122221212121212111122212211111111222211111111111111111", "positions_angstrom": [[7.484, 8.54, 6.181], [7.099, 0.85, 6.169], [1.597, 6.34, 5.838], [3.883, 1.159, 10.256], [5.114, 4.296, 11.932], [8.524, 7.422, 13.991], [4.735, 9.194, 8.847], [8.249, 5.976, 13.369], [6.748, 2.186, 5.303], [8.491, 1.518, 10.811], [2.865, 2.581, 6.306], [6.34, 3.605, 7.413], [8.898, 7.745, 6.227], [1.711, 3.65, 5.869], [1.023, 4.974, 6.48], [5.766, 0.5, 7.069], [2.467, 4.38, 12.705], [9.639, 5.048, 9.782], [5.43, 6.338, 5.944], [4.28, 2.982, 5.666], [2.787, 0.881, 14.027], [6.027, 9.98, 8.319], [9.657, 0.68, 7.999], [7.788, 3.932, 11.369], [5.428, 6.012, 7.559], [2.886, 7.628, 7.795], [1.308, 4.886, 8.082], [3.567, 4.622, 11.544], [1.257, 6.37, 10.328], [9.919, 5.189, 6.288], [6.458, 0.274, 9.633], [10.382, 3.174, 11.278], [6.574, 5.019, 8.196], [10.076, 2.051, 8.794], [5.82, 3.424, 5.872], [0.516, 0.798, 11.346], [5.558, 1.348, 10.44], [4.866, 2.314, 15.112], [2.35, 7.267, 11.078], [6.456, 7.503, 5.515], [5.423, 2.748, 9.569], [9.54, 5.498, 12.409], [7.07, 8.876, 7.729], [1.734, 7.638, 12.503], [6.495, 4.894, 11.322], [6.322, 5.266, 9.77], [9.334, 4.404, 11.229], [4.16, 0.842, 14.916], [7.816, 1.03, 12.224], [3.097, 2.569, 7.905], [2.08, 8.963, 5.709], [1.762, 10.338, 6.54], [2.645, 7.499, 6.191], [8.332, 1.097, 7.189], [2.472, 10.2, 7.983], [7.482, 9.965, 5.369], [10.321, 6.966, 8.239], [2.614, 8.601, 10.215], [4.007, 6.961, 5.501], [0.432, 5.753, 9.122], [0.848, 5.742, 15.15], [2.395, 1.121, 5.785], [9.568, 10.091, 9.149], [3.103, 3.792, 10.23], [0.201, 0.15, 6.869], [9.241, 6.435, 7.118], [7.943, 5.784, 7.809], [10.034, 1.713, 10.428], [3.154, 8.936, 8.717], [8.014, 9.919, 12.24], [3.78, 2.579, 9.376], [5.884, 4.93, 5.217], [5.624, 4.389, 21.516], [5.626, 7.889, 21.509], [8.151, 0.896, 21.71], [0.652, 7.855, 19.146], [8.148, 7.894, 21.707], [4.367, 0.889, 23.093], [3.121, 1.253, 18.314], [9.617, 4.391, 23.105], [2.897, 7.886, 21.7], [9.473, 6.735, 18.975], [4.436, 2.797, 18.984], [0.377, 0.902, 21.512], [1.123, 4.766, 17.874], [1.638, 6.16, 19.954], [4.369, 4.387, 23.098], [6.156, 0.991, 19.268], [4.179, 7.748, 19.685], [5.657, 2.641, 23.473], [6.951, 6.173, 12.268], [0.373, 4.389, 21.522], [9.617, 7.892, 23.094], [2.224, 6.181, 13.917], [2.572, 4.45, 19.266], [3.218, 2.635, 23.528], [7.091, 9.775, 19.879], [6.975, 2.865, 19.863], [0.409, 9.644, 23.456], [3.555, 5.214, 15.14], [1.786, 9.64, 21.989], [0.375, 7.888, 21.511], [2.901, 0.892, 21.702], [3.218, 9.637, 23.514], [2.783, 7.805, 18.237], [0.079, 0.528, 19.443], [5.789, 4.482, 19.236], [3.624, 6.271, 11.326], [8.468, 6.147, 23.526], [9.621, 0.893, 23.096], [5.628, 0.899, 21.514], [1.782, 2.639, 22.002], [1.647, 9.641, 19.906], [5.657, 9.64, 23.46], [4.429, 10.409, 19.032], [7.033, 6.142, 21.998], [0.429, 2.87, 17.077], [8.149, 4.392, 21.719], [2.72, 7.661, 15.215], [3.219, 6.142, 23.524], [7.799, 7.942, 19.017], [7.036, 9.644, 21.997], [1.873, 2.55, 19.778], [8.418, 1.769, 13.486], [2.235, 6.439, 16.776], [5.723, 7.809, 18.618], [4.366, 7.886, 23.088], [1.781, 6.136, 22.001], [8.47, 9.643, 23.525], [4.327, 3.837, 16.341], [0.408, 6.144, 23.472], [7.033, 2.643, 22.004], [4.251, 5.814, 19.962], [1.227, 0.702, 17.779], [9.627, 9.335, 19.134], [9.327, 4.048, 16.866], [7.126, 5.932, 19.822], [5.21, 10.181, 14.499], [0.584, 7.646, 17.091], [9.783, 2.128, 18.638], [8.47, 2.642, 23.532], [5.657, 6.141, 23.465], [0.409, 2.639, 23.475], [2.898, 4.388, 21.716], [6.098, 4.247, 17.257], [7.955, 4.953, 14.54], [9.267, 4.387, 19.459], [9.197, 6.291, 16.248], [3.636, 0.376, 16.453], [1.097, 2.186, 13.238], [7.834, 7.998, 17.094], [6.639, 0.962, 17.443], [9.966, 9.054, 11.139], [2.661, 2.854, 17.015], [7.646, 2.67, 15.605], [1.494, 9.808, 15.764], [0.311, 1.99, 15.321], [5.662, 9.366, 16.783], [6.171, 1.356, 11.922], [6.431, 8.622, 13.19], [3.645, 5.226, 17.728]]}, "notes_on_the_results": {"known_limit": "Where our DFT code holds a lanthanide's 4f shell in the core, it uses pslibrary's PAW files with an added f projector. That projector was set by agreement with VASP, so a repeat in VASP isn't wholly independent. "}, "run_times": ["melt and quench of 2 cells with the learned potential PET-MAD, 64 runs (161 atoms): 1,930 to 5,712 s each on 4 vCPUs (AMD EPYC, Intel Xeon).", "r²SCAN relaxation in our DFT code, 128 runs (161 atoms): 146 to 1,354 s each on 16 vCPUs (AMD EPYC, Intel Xeon).", "HSE06 single point in our DFT code, 4 runs (161 atoms): 535 to 1,103 s each on 16 vCPUs (AMD EPYC, Intel Xeon)."]}